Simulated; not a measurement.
{"formula": "Mo2P", "space_group": "P2_1/m", "property": "plasma frequency and Fermi velocity", "method": {"name": "r²SCAN", "program": "The DFT code and BoltzTraP2 26.3.1", "known_error": "In our tests on 28 metals, its plasma frequencies missed the measured ones by 13% in the median and were mostly too high, most of all in the magnets Fe and FeSn, at 1.7 and 2.6 times the measured."}, "notes": ["BoltzTraP2 interpolated the bands from 1716 irreducible k-points. The sums over the Fermi surface are at 300 K, without spin–orbit coupling. The plasma frequency is Drude's, unscreened. All electrons are taken to have one mean free path λ, which isn't calculated. Correlations that make electrons heavier are left out."], "structure": {"cell": {"a": 4.709, "b": 3.173, "c": 6.314, "beta": 109.49}, "sites": [["Mo", "2e", 0.1947, 0.25, 0.4316], ["Mo", "2e", 0.1947, 0.25, 0.9174], ["P", "2e", 0.6106, 0.25, 0.7779]], "relaxed_in": "r²SCAN", "starting_structure": "a calculated one from the Open Quantum Materials Database"}, "values": {"plasma_frequency_eV": 3.8, "rms_fermi_velocity_1e5_m_per_s": 4.01, "resistivity_times_mean_free_path_1e-16_ohm_m2": 14.6, "lowest_plasma_frequency_eV": 2.59, "highest_plasma_frequency_eV": 4.88, "resistivity_times_mean_free_path_along_best_axis_1e-16_ohm_m2": 9.17, "resistivity_times_mean_free_path_along_worst_axis_1e-16_ohm_m2": 30.3}, "ground_state": {"method": "r²SCAN", "program": "dft", "energy_above_hull_meV_per_atom": 12, "magnetic_order": "none"}, "notes_on_the_results": {"notes": ["The plasma frequency is 4.88 eV along b, 3.57 at 9° from a and 2.59 at 9° from the normal to the ab plane, with a root mean square of 3.80. On their own k-mesh, these sums have 0.51 states per eV and atom at the Fermi level.", "The resistivity times λ is 9.17 × 10⁻¹⁶ Ω m² along b, 15.6 at 6° from a and 30.3 at 6° from the normal to the ab plane, with a harmonic mean of 14.6."]}, "run_times": {"this_property": ["r²SCAN single point with band energies (6 atoms, 490 k-points, bands at 248 k-points): 10 s on 4 vCPUs (AMD EPYC).", "r²SCAN single point with band energies, 4 runs (6 atoms, 490 k-points): from 8 s (bands at 638 k-points) to 12 s (bands at 1,716 k-points) on 16 vCPUs (AMD EPYC), summing to 37 s.", "BoltzTraP2, band interpolation and Boltzmann transport, 3 runs (6 atoms): from 5 s (4 bands, 248 irreducible k-points) to 17 s (5 bands, 1,716 irreducible k-points) on 4 vCPUs (AMD EPYC), summing to 28 s.", "Together these used 12 vCPU-minutes."]}}